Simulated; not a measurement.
{"formula": "K3Ta2AsS11", "space_group": "Cc", "property": "an insulator's optical gap, which is its quasiparticle gap less the exciton's binding", "method": {"name": "G₀W₀ with the Bethe–Salpeter equation, starting from the crystal as relaxed in r²SCAN", "program": "dft", "as_run": ["Optical gap by G₀W₀ and the Bethe–Salpeter equation, in the DFT code, from r²SCAN's states on its structure from r²SCAN. Spin–orbit coupling, phonons and the ions' screening are left out."], "by_quantity": ["optical gap: G₀W₀ and the Bethe–Salpeter equation, for the lowest exciton, which may be dark or indirect"], "in_general": "The lowest singlet exciton's binding energy is taken off G₀W₀'s gap from r²SCAN, which copper can make 1 eV too low. Spin–orbit coupling, phonons and the ions' screening are left out. The result missed 45 measured optical gaps above 3 eV by 0.4 eV on average, against HSE06's 0.8. It was 0.3 eV too high in d⁰ and f⁰ oxides under 5 eV, probably partly because our basis is incomplete, and averaged 0.3 too low above 5 eV. The DFT code calculates the quasiparticle levels and solves the equation. Our own scripts extrapolate both in k-points and basis, subtract the binding from the gap, and use the Wannier–Mott formula for an exciton that is too wide.", "caveats": ["No parameter was fitted to measurement, but r²SCAN is G₀W₀'s usual start here because it came nearest to measured gaps in tests, which may have included this crystal."]}, "notes": ["Optical gap by G₀W₀ and the Bethe–Salpeter equation, in the DFT code, from r²SCAN's states on its structure from r²SCAN. Spin–orbit coupling, phonons and the ions' screening are left out."], "values": {"optical_gap_by_G₀W₀_and_the_Bethe–Salpeter_equation_in_eV": 2.53, "energy_of_the_lowest_direct_exciton_by_G₀W₀_and_the_Bethe–Salpeter_equation_in_eV": 2.6, "excess_of_the_least_direct_gap_over_the_band_gap_by_G₀W₀_before_the_exciton_in_eV": 0.07, "binding_energy_of_the_exciton_that_the_optical_gap_counts_in_eV": 0.8, "band_gap_by_G₀W₀_before_the_exciton_in_eV": 3.33, "is_found_to_have_a_dark_or_weak_lowest_exciton_with_no_bright_line_within_0.4_eV_(counted_as_no_if_its_brightness_isn't_calculated)": false}, "structure": {"cell": {"a": 14.444, "b": 12.679, "c": 9.607, "beta": 99.81}, "sites": [["K", "4a", 0, 0.0661, 0], ["K", "4a", 0.1236, 0.413, 0.7592], ["K", "4a", 0.2455, 0.0709, 0.6598], ["Ta", "4a", 0.1998, 0.23, 0.2801], ["Ta", "4a", 0.3892, 0.2914, 0.098], ["As", "4a", 0.4626, 0.1496, 0.8344], ["S", "4a", 0.0368, 0.1667, 0.6865], ["S", "4a", 0.0974, 0.3024, 0.0721], ["S", "4a", 0.1176, 0.3488, 0.4263], ["S", "4a", 0.1327, 0.0803, 0.3324], ["S", "4a", 0.2048, 0.2047, 0.0263], ["S", "4a", 0.3028, 0.4562, 0.0386], ["S", "4a", 0.3077, 0.4066, 0.2444], ["S", "4a", 0.3315, 0.2506, 0.4795], ["S", "4a", 0.3668, 0.1666, 0.3103], ["S", "4a", 0.4001, 0.3104, 0.844], ["S", "4a", 0.4066, 0.0993, 0.0324]], "relaxed_in": "r²SCAN", "starting_structure": "a measured one from the Crystallography Open Database"}, "notes_on_the_results": {"notes": ["Band gap by G₀W₀: 3.33 eV, indirect, from the zone-boundary point k = (1, 0, 0) to the zone-boundary point k = (1, 0, −0.5). The least direct gap is 3.40 eV, at a point near k = (0.2, 0.8, −0.37). Here k is in the reciprocal axes of the conventional cell.", "On r²SCAN's bands, all moved by one shift, the equation binds the lowest singlet exciton by 0.82 eV below the least direct gap, with an electronic permittivity of 4.43 in the random-phase approximation, after numerical corrections to the 0.78 and 0.78 eV that meshes of 12 and 27 k-points give. On G₀W₀'s own levels, by a run on a coarse mesh, that becomes 0.80 eV.", "The lowest singlet is bright.", "Optical gap: 2.53 eV, with a numerical error of about 0.08 eV. The binding energy is taken off the band gap, which lies a little under the least direct one.", "Spin–orbit coupling narrows r²SCAN's gap by 0.02 eV, which isn't included."], "on_the_method": {"uncertainty_of_the_calculation": {"optical gap": "0.08 eV"}}}, "run_times": {"this_calculation": ["G₀W₀@r²SCAN quasiparticle energies with their ground state, 2 runs (34 atoms): 37 s (1 k-point, 2,280 bands, 105 eV screening cutoff) and 70 s (4 k-points, 2,102 bands, 100 eV screening cutoff) on 16 vCPUs.", "G₀W₀@r²SCAN quasiparticle energies with their ground state, 3 runs (34 atoms): from 56 s (1 k-point, 4,333 bands, 165 eV screening cutoff) to 5.5 min (1 k-point, 8,413 bands, 260 eV screening cutoff) on 60 vCPUs (AMD EPYC), summing to 7.9 min.", "G₀W₀@r²SCAN quasiparticle energies with their ground state (34 atoms, 1 k-point, 2,102 bands, 100 eV screening cutoff): 37 s on 4 vCPUs (Intel Xeon).", "r²SCAN single point with band energies, 4 runs (34 atoms): from 12 s (12 k-points, bands at 3 k-points) to 63 s (48 k-points, bands at 53 k-points) on 16 vCPUs, summing to 2.4 min.", "r²SCAN DFPT permittivity and Born charges with their ground state (34 atoms, 30 k-points, 240-point k-mesh for the field's response in a reduced basis): 8.7 min on 32 vCPUs (AMD EPYC).", "BSE@r²SCAN singlet and triplet excitons with their ground state and RPA screening, 4 runs (34 atoms, 34 valence and 12 conduction bands, 696 empty bands in the screening, 50 eV screening cutoff): from 4.5 min (2×2×2 k-mesh) to 18 min (3×3×3 k-mesh) on 16 vCPUs, summing to 39 min.", "BSE@r²SCAN singlet and triplet excitons with their ground state and RPA screening (34 atoms, 2×2×2 k-mesh, 60 valence and 47 conduction bands, 2,271 empty bands in the screening, 110 eV screening cutoff): 15 min on 32 vCPUs (AMD EPYC).", "BSE@G₀W₀@r²SCAN singlet exciton with its quasiparticle energies and ground state (34 atoms, 12 k-points, 34 valence and 12 conduction bands, 1,968 empty bands in the screening, 100 eV screening cutoff): 2.0 h on 16 vCPUs (Intel Xeon).", "r²SCAN+SOC single point with band energies (34 atoms, 12 k-points, with a search for the band edges over many further k-points): 1.8 min on 16 vCPUs (Intel Xeon).", "Together these used 64 vCPU-hours."]}}